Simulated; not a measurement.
{"formula": "Cs2SO4", "space_group": "Pnma", "property": "the optical frequencies, with the atoms that move in each", "method": {"name": "lattice dynamics at Γ, starting from the crystal as relaxed in RPBE", "program": "our DFT code", "run_in": "RPBE", "as_run": ["Our DFT code calculated the vibrations at Γ by perturbation theory in RPBE, for the relaxed crystal."], "in_general": "The harmonic frequencies at the zone centre of the primitive cell are calculated in the ground state's own method and magnetic order, for a metal or an insulator. They leave out the longitudinal shift, anharmonicity and the rest of the zone, so they can't show that a crystal is stable. Against 15 or more crystals' measurements, r²SCAN's and HSE06's highest frequency was typically 2 or 3% off, more if soft. Our DFT code gives the force constants, or VASP the forces on displaced atoms, from which our own scripts take them. The scripts impose the crystal's symmetry and the acoustic sum rule, and find the modes."}, "notes": ["Our DFT code calculated the vibrations at Γ by perturbation theory in RPBE, for the relaxed crystal."], "values": {"lowest_optical_vibration_at_Γ_in_cm⁻¹": 26, "highest_vibration_at_Γ_without_the_longitudinal_shift_in_cm⁻¹": 1067}, "structure": {"cell": {"a": 9.018, "b": 6.451, "c": 11.57}, "sites": [["Cs", "4c", 0.0026, 0.25, 0.1849], ["Cs", "4c", 0.3425, 0.25, 0.9118], ["S", "4c", 0.2584, 0.25, 0.5862], ["O", "4c", 0.2041, 0.25, 0.4621], ["O", "4c", 0.4253, 0.25, 0.5888], ["O", "8d", 0.2004, 0.0585, 0.6464]], "relaxed_in": "RPBE", "starting_structure": "a measured one from the Crystallography Open Database"}, "notes_on_the_results": {"notes": ["Optical vibrations at Γ in cm⁻¹, each with the element that has the largest share of its kinetic energy: 26 (72% Cs), 29 (91% Cs), 33 (97% Cs), 33 (98% Cs), 35 (61% Cs), 37 (98% Cs), 37 (84% Cs), 37 (95% Cs), 38 (99% Cs), 41 (92% Cs), 42 (97% Cs), 46 (87% Cs), 46 (100% Cs), 48 (55% Cs), 50 (77% Cs), 50 (71% Cs), 51 (88% Cs), 52 (84% Cs), 56 (61% O), 56 (79% O), 57 (93% Cs), 59 (52% O), 63 (82% O), 64 (45% O), 64 (69% O), 65 (78% Cs), 65 (87% Cs), 65 (90% O), 66 (58% O), 66 (62% O), 69 (57% O), 72 (90% O), 74 (93% O), 75 (83% O), 78 (54% O), 80 (72% O), 80 (80% O), 82 (88% O), 84 (93% O), 86 (67% O), 86 (90% O), 86 (86% O), 89 (57% O), 99 (63% O), 112 (56% O), 409 (100% O), 410 (100% O), 411 (100% O), 412 (100% O), 412 (100% O), 414 (100% O), 414 (100% O), 414 (100% O), 565 (79% O), 566 (79% O), 567 (80% O), 567 (79% O), 569 (79% O), 569 (79% O), 570 (79% O), 570 (79% O), 570 (79% O), 571 (80% O), 571 (81% O), 575 (81% O), 895 (100% O), 895 (100% O), 895 (100% O), 895 (100% O), 1004 (53% O), 1010 (53% O), 1016 (53% O), 1017 (53% O), 1018 (53% O), 1018 (53% O), 1019 (53% O), 1033 (54% O), 1044 (54% O), 1048 (53% O), 1050 (54% O), 1067 (53% O). In a polar crystal these are the transverse frequencies.", "Each element's frequency in cm⁻¹, if one of its atoms moved in every primitive cell, all in step, with the other atoms held, as a root mean square over sites and directions: Cs 49, S 749 and O 551. The root mean square of all the frequencies at Γ, with the three acoustic ones as zero, is 504 cm⁻¹."]}, "run_times": {"this_calculation": ["Our DFT code, RPBE DFPT Γ-point phonons with their ground state (28 atoms, 18 k-points): 5.4 min on 16 vCPUs (AMD EPYC)."]}}